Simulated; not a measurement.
{"formula": "Hg2(H4TeO6)(H6TeO6)·2H2O", "space_group": "P-1", "property": "relaxed structure and formation energy", "method": {"name": "r²SCAN+rVV10", "program": "dft", "known_error": "On molecular and organic crystals with hydrogen in our tests, none with a Hubbard U, it put 14 formation energies 0.1 eV per atom below their measured enthalpies, and made volumes 5% too small, on average. Its competing phases and elements may have used any of our builds. Put on one zero, their energies agreed within 0.13 meV per atom in nine of ten, but about one magnetic run in fifty ended in another state."}, "notes": ["The values with spin–orbit coupling rest on a further run, with no atom moved. All the others leave it out.", "The hull is built from a list of measured and predicted phases of these elements, in the same method. Most of those were relaxed by a learned potential and then loosely by DFT, which in a few left the potential's cell as it was.", "The formation energy leaves out zero-point energy, which matters with so much hydrogen.", "A label such as H1 counts that element's sites, in the structure's order.", "Our list of phases has no other structure of this formula, so none was compared.", "The gap in r²SCAN+rVV10 is typically 20 to 30% too narrow, by our tests."], "structure": {"cell": {"a": 6.001, "b": 6.562, "c": 8.736, "alpha": 91.34, "beta": 106.55, "gamma": 95.31}, "sites": [["Hg", "2i", 0.321, 0.0544, 0.4014], ["H", "2i", 0.0783, 0.2606, 0.718], ["H", "2i", 0.1271, 0.7266, 0.7438], ["H", "2i", 0.1916, 0.3565, 1.014], ["H", "2i", 0.283, 0.4984, 0.3356], ["H", "2i", 0.3809, 0.6656, 0.1348], ["H", "2i", 0.4356, 1.0357, 0.0885], ["H", "2i", 0.4683, 0.5151, 0.7938], ["Te", "1a", 0, 0, 0], ["Te", "1g", 0, 0.5, 0.5], ["O", "2i", 0.026, 0.24, 0.6004], ["O", "2i", 0.038, 0.1241, 0.2017], ["O", "2i", 0.1103, 0.2556, 0.9248], ["O", "2i", 0.2133, 0.6352, 0.6926], ["O", "2i", 0.2672, 0.442, 0.4368], ["O", "2i", 0.3217, 0.9162, 0.0695], ["O", "2i", 0.3721, 0.5237, 0.1662]], "relaxed_in": "r²SCAN+rVV10", "before_relaxation": {"source": "a calculated one from the Materials Project", "space_group": "P-1", "cell": {"a": 6.011, "b": 6.971, "c": 8.678, "alpha": 91.71, "beta": 104.66, "gamma": 91.04}, "sites": [["Hg", "2i", 0.3145, 0.0554, 0.4045], ["H", "2i", 0.0908, 0.2442, 0.702], ["H", "2i", 0.1228, 0.7052, 0.7467], ["H", "2i", 0.2055, 0.3209, 0.9973], ["H", "2i", 0.258, 0.4816, 0.309], ["H", "2i", 0.3384, 0.6281, 0.1051], ["H", "2i", 0.4331, 0.9617, 0.0913], ["H", "2i", 0.4925, 0.5371, 0.8176], ["Te", "1a", 0, 0, 0], ["Te", "1g", 0, 0.5, 0.5], ["O", "2i", 0.0356, 0.2382, 0.5833], ["O", "2i", 0.0409, 0.133, 0.1999], ["O", "2i", 0.1454, 0.2145, 0.9147], ["O", "2i", 0.2069, 0.6033, 0.6998], ["O", "2i", 0.2695, 0.4509, 0.4234], ["O", "2i", 0.3038, 0.8702, 0.072], ["O", "2i", 0.3437, 0.4912, 0.1354]]}}, "values": {"formation_energy_eV_per_atom": -0.991, "energy_above_hull_meV_per_atom": 19, "cohesive_energy_eV_per_atom": 3.46, "band_gap_eV": 3.47, "gap_is_direct": false, "least_direct_gap_eV": 3.53, "density_g_per_cm3": 4.53, "volume_Å3_per_atom": 10.25, "magnetic_order": "none", "formation_energy_with_spin_orbit_eV_per_atom": -0.985, "band_gap_with_spin_orbit_eV": 3.47, "least_direct_gap_with_spin_orbit_eV": 3.53, "dimensions_of_bonding": 1, "is_polar": false, "nearest_neighbours_Å": {"H–O": 0.97, "Te–O": 1.87, "Hg–O": 2.15}, "neighbours": {"Hg": "3 O (1 at 2.15, 1 at 2.62 and 1 at 2.70 Å) and 1 Hg at 2.52 Å [HgO₃, with angles of 73, 77 and 121°; 1 more O at 3.02 Å]", "H1, H5 and H7": "1 O at 0.98 to 0.99 Å, facing 1 O at 1.76 to 1.80 Å (O–H···O 164 to 166°)", "H2, H3 and H4": "1 O at 0.99 to 1.00 Å, facing 1 O at 1.61 to 1.74 Å (O–H···O 159 to 172°)", "H6": "1 O at 0.97 Å, facing 1 O at 2.28 Å (O–H···O 120°)", "Te1 and Te2": "6 O at 1.87 to 1.99 Å [TeO₆ octahedron, angles 86 to 94°]", "O1 and O5": "1 H at 0.99 Å, 1 Te at 1.91 to 1.94 Å and 1 Hg at 2.62 to 2.70 Å (Te–O–Hg 116 to 128°)", "O2": "1 H at 1.61 Å (bonded to another atom), 1 Te at 1.87 Å and 1 Hg at 2.15 Å (Te–O–Hg 120°)", "O3, O4 and O6": "1 H at 0.97 to 1.00 Å and 1 Te at 1.94 to 1.99 Å", "O7": "2 H at 0.98 Å (108° apart)"}, "lowest_mixture_of_other_formulas": [{"formula": "H2O", "space_group": "R-3", "share_of_atoms": 0.656, "formation_energy_eV_per_atom": -1.067, "structure_is_from": "the Materials Project"}, {"formula": "Hg2Te2O7", "space_group": "C2/c", "share_of_atoms": 0.344, "formation_energy_eV_per_atom": -0.9, "structure_is_from": "the Materials Project"}], "energy_above_that_mixture_meV_per_atom": 19}, "notes_on_the_results": {"notes": ["DFT reaches this structure both by itself and after a learned potential has taken the relaxation's first steps. No distortion of lower symmetry was looked for, except any that an order of spins or orbitals brings, so the crystal may be unstable against one.", "Through its 3 O, Hg shares corners with 3 Te. Through its 6 O, Te1 shares corners with 2 Hg. Through its 6 O, Te2 shares corners with 4 Hg.", "The strongest bonds, judged by their lengths, form chains and separate H₆TeO₆ and H₂O groups, and the shortest contact between those is H–O at 1.61 Å. Between atoms other than H it is O–O at 2.61 Å.", "The formation energy is relative to solid Hg, H₂ molecules, trigonal Te and O₂ molecules.", "No moments survive from a start with parallel spins.", "The band gap is indirect, from the zone-boundary point k = (0.5, 0, 0) to the zone-boundary point k = (0, 0, 0.5). The least direct gap lies at the zone-boundary point k = (0.5, 0, 0). Here k is in the reciprocal axes of the conventional cell."]}, "run_times": {"relaxation_and_ground_state": ["The learned potential PET-MAD, first guess at the structure, which DFT may not use (32 atoms): 18 s on 4 vCPUs (Intel Xeon).", "r²SCAN+rVV10 single point, 3 runs (32 atoms): from 8 s (24 k-points) to 15 s (32 k-points, spin-polarised) on 16 vCPUs (AMD EPYC), summing to 34 s.", "r²SCAN+rVV10 relaxation, 4 runs (32 atoms): from 9 s (24 k-points, 2 steps) to 32 s (32 k-points, 13 steps) on 16 vCPUs (AMD EPYC), summing to 73 s.", "r²SCAN+rVV10 single point with band energies, 2 runs (32 atoms, 32 k-points): 11 s (bands at 30 k-points) and 20 s (bands at 144 k-points) on 16 vCPUs (AMD EPYC).", "r²SCAN+rVV10+SOC single point with band energies (32 atoms, 24 k-points, bands at 13 k-points): 19 s on 16 vCPUs (AMD EPYC).", "Together these used 43 vCPU-minutes."]}}